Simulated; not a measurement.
{"formula": "MoSe2", "space_group": "P6_3/mmc", "property": "relaxed structure and ground state", "method": {"name": "HSEsol", "program": "dft", "in_general": "The crystal is relaxed with density functional theory in a plane-wave PAW code, using HSEsol, a hybrid of PBEsol with a quarter of exact exchange at short range, with spin. DFT starts from a learned potential's guess (PET-MAD or PET-OMat) where that lies near the starting structure, and from the starting structure too where the guess goes far. A few collinear magnetic orders are tried wherever a moment survives, and the relaxation keeps the starting symmetry unless such an order lowers it. All this is at 0 K, for perfectly ordered crystals, without zero-point energy, spin–orbit coupling, a Hubbard U or long-range dispersion forces. Here r²SCAN relaxes each crystal first and searches its magnetic orders. HSEsol then relaxes it again on a coarser k-mesh, and its energy is corrected to the usual mesh by the change that r²SCAN shows between the two. In HSE06, where we tested it, that leaves an error of about 2 meV per atom in an insulator, and up to 20 in a metal. Where both functionals give a crystal no moments and a gap of over 0.15 eV, and r²SCAN shows that the coarser mesh displaces its structure, that is corrected in the same way.", "caveats": ["HSEsol keeps HSE06's screening length, which HSE06's authors chose partly by its agreement with 13 solids' measured band gaps, and this crystal may have been among them."]}, "values": {"volume_Å3_per_atom": 20.3, "density_g_per_cm3": 6.92, "formation_energy_eV_per_atom": -0.798, "band_gap_eV": 1.5, "least_direct_gap_eV": 2.0, "magnetic_order": "none"}, "structure": {"cell": {"a": 3.252, "c": 13.296}, "sites": [["Mo", "2c", "1/3", "2/3", 0.25], ["Se", "4f", "1/3", "2/3", 0.6261]], "relaxed_in": "HSEsol", "starting_structure": "a calculated one from the Materials Project", "before_relaxation": {"space_group": "P6_3/mmc", "cell": {"a": 3.322, "c": 13.543}, "sites": [["Mo", "2c", "1/3", "2/3", 0.25], ["Se", "4f", "1/3", "2/3", 0.6278]]}}, "measured": ["Measured at an unlisted temperature: a = 3.288 Å and c = 12.900 Å (James and Lavik, Acta Crystallographica 16, 1183, 1963; COD 2310945). The relaxed volume is 0.8% larger. Only the cell is compared, since that entry's coordinates are uncertain."], "notes_on_the_results": {"notes": ["Relaxed MoSe₂: space group P6_3/mmc, 6 atoms in the primitive cell, 20.30 Å³ per atom, 6.92 g/cm³", "Neighbours: Mo has 6 Se at 2.50 Å and 6 Mo at 3.25 Å [MoSe₆ trigonal prism]. Se has 3 Mo at 2.50 Å.", "The strongest bonds, judged by their lengths, form layers, and the shortest contact between those is Se–Se at 3.84 Å.", "Formation energy: −0.798 eV per atom, from bcc Mo (space group Im-3m) and trigonal Se (space group P3_121).", "Magnetism: no moments.", "r²SCAN had relaxed the crystal to 21.71 Å³ per atom.", "Band gap (HSEsol): 1.50 eV, indirect, from Γ to a point near k = (0.18, 0.18, 0). The least direct gap is 2.00 eV, at K. On this structure r²SCAN's gap is 1.14 eV, and its least direct gap is 1.64 eV. Here k is in the reciprocal axes of the conventional cell."]}, "run_times": {"this_calculation": ["r²SCAN single point, 3 runs (6 atoms): from 3 s (72 k-points) to 17 s (576 k-points) on 4 vCPUs (Intel Xeon), summing to 29 s.", "r²SCAN relaxation, 2 runs (6 atoms): 22 s (363 k-points, 4 steps) and 27 s (98 k-points, 8 steps) on 4 vCPUs (Intel Xeon).", "HSEsol relaxation (6 atoms, 72 k-points, 7 steps): 2.8 min on 16 vCPUs (Intel Xeon).", "r²SCAN single point with band energies, 3 runs (6 atoms, 98 k-points): from 5 s (bands at 30 k-points) to 22 s (bands at 79 k-points) on 4 vCPUs (Intel Xeon), summing to 34 s.", "HSEsol single point with band energies (6 atoms, 128 k-points, bands at 3 k-points): 51 s on 16 vCPUs (Intel Xeon).", "Together these used 65 vCPU-minutes."]}}